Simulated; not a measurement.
{"material": "amorphous SiO₂/largely crystalline HfO₂ with an oxide layer of 75% Ca and 25% V", "family": "dipole layers between amorphous silica and largely crystalline hafnia", "design": {"dopant": "Ca", "codopant": "V", "share": 25}, "added_cations_1e14_per_cm2": {"Ca": 5.44, "V": 1.81}, "method": "Learned potentials made this structure. NEP89 quenched the two films, and PET-MAD relaxed them, and then, with every mass set to 25 u, melted the middle of the stack at 5000 K, held it at 3200 K for 4.5 ps, cooled it to 1400 K in 9 ps and then to 100 K, and relaxed it. r²SCAN at 500 eV (PAW, Γ point, dipole correction) then relaxed it for up to 12 steps, towards 0.12 eV/Å. Atoms tagged 0 stayed where the potentials put them, and those tagged 2 moved as one body. The undoped stacks' and crystalline oxides' values were calculated beforehand in the DFT code, with the same PAW files. A threshold shift is the vacuum step of a blank, which is the same stack with a layer of HfO₂, less this stack's.", "check_against_measurements": "This method missed its check: for six elements, differences between mean shifts were 0.32 V off, where 0.25 was allowed and predicting no change gives 0.44. That supports a large change's direction, and not its size. The other quantities are unchecked. No measured shift was compared for Ca. No measured shift was compared for V.", "limits": "There is no silicon channel, gate metal or fixed charge, and the layer was put at the interface by hand. The potentials have no explicit long-range electrostatics. PET-MAD's energies favour large dipoles more than r²SCAN's do, so it probably exaggerates differences between layers. The slab's free faces can set its gap. The melt's height is fixed by an assumed volume for each oxide, which the added thickness mostly repeats.", "note": "This is one small glass. Its step scatters from glass to glass by 0.6 to 1.2 V, depending on the layer, so only the mean of many is a prediction. A state's shares are as the DFT code divides it among the atoms, and another division would give other shares.", "zero_of_the_shifts": "The blank only adds HfO₂ to HfO₂, which should shift nothing, yet its vacuum step lies 0.26 ± 0.05 V from that of the stack with no layer, for an unknown cause. So the zero of these shifts is unsure by about that much, and those from the blank were mostly more negative than the measured ones.", "threshold_shift_of_all_cells_V": {"mean": -0.585, "standard_error": 0.078, "cells": 127, "mean_from_the_stack_with_no_layer": -0.326}, "r2SCAN": {"vacuum_step_hafnia_less_silica_eV": -0.599, "slab_gap_eV": 2.387, "highest_filled_state_shares": {"Si": 0.01, "O": 0.92, "Hf": 0.05, "V": 0.0, "Ca": 0.02}, "lowest_empty_state_shares": {"Si": 0.0, "O": 0.25, "Hf": 0.01, "V": 0.72, "Ca": 0.01}, "threshold_shift_V": -0.91, "largest_force_left_eV_per_angstrom": 0.108, "dopants": {"Ca": {"effective_coordination_number": 4.17, "oxygen_bond_angstrom": 2.295, "share_of_its_oxygens_on_Si": 0.62, "share_of_its_oxygens_on_Hf": 0.33}, "V": {"effective_coordination_number": 3.85, "oxygen_bond_angstrom": 1.717, "share_of_its_oxygens_on_Si": 0.25, "share_of_its_oxygens_on_Hf": 0.62}}, "Si_O_Si_bridges": 44, "oxygens_on_one_Si": 9, "O_O_bonds": 0}, "structure_from_the_learned_potentials": {"cell_angstrom": [10.5, 10.5, 29.0], "elements": "Si O O O O O O Si O Si O O Si O Si Si O O O O O O O Si O Si Si Si O Si O O Si O Si O O O Si Si O O O O O O Si Si O O O O O O Si Si O O O O O Si Si O O O O Si O Si O Si O Hf Hf O Hf Hf Hf O O Hf Hf O O Hf Hf O Hf O O O O O O O Hf O Hf Hf O O O Hf O O O O O O Hf O O Hf O O O Hf O O O Hf O O O Hf O Hf O O O O O O O Hf Hf O Hf Hf O O O O V Ca Ca O O Ca O O Ca Ca V O O O O Ca O O O", "tags": "0001010101010001011001101010100111000001011010011110001100101100101111101222212122212212112121222111122122112211111112222221122111212121122121111111111111111111111", "positions_angstrom": [[4.192, 7.309, 6.278], [10.113, 2.678, 6.954], [5.676, 0.878, 5.156], [2.265, 2.237, 13.337], [7.445, 2.252, 6.662], [4.674, 4.707, 12.065], [2.158, 2.069, 6.433], [5.812, 3.66, 12.591], [2.629, 6.923, 6.051], [0.98, 2.088, 12.402], [1.363, 6.406, 8.379], [2.738, 5.89, 10.658], [7.486, 5.762, 8.613], [6.693, 7.176, 8.5], [5.198, 10.013, 5.975], [8.067, 0.39, 9.731], [8.448, 8.192, 6.412], [7.674, 5.489, 10.212], [6.953, 7.0, 12.478], [10.499, 6.681, 6.011], [5.989, 3.708, 5.288], [3.676, 3.447, 10.057], [0.918, 7.628, 10.654], [3.377, 1.341, 7.228], [4.485, 3.347, 16.422], [1.363, 6.176, 6.751], [9.383, 10.358, 12.708], [5.959, 2.256, 6.038], [5.587, 10.446, 12.503], [1.162, 3.162, 7.114], [6.44, 9.789, 6.996], [9.274, 5.785, 12.301], [1.31, 6.2, 9.983], [8.703, 0.161, 11.196], [8.837, 1.728, 7.259], [5.156, 6.067, 5.919], [8.263, 9.516, 8.815], [6.666, 4.734, 7.659], [5.213, 7.354, 9.116], [10.489, 4.774, 12.05], [4.788, 8.552, 5.372], [5.99, 2.46, 11.55], [4.979, 5.796, 9.623], [4.737, 2.256, 7.139], [6.465, 0.458, 10.027], [1.644, 3.34, 8.67], [6.424, 5.077, 6.064], [5.464, 0.972, 11.257], [8.405, 10.474, 13.928], [2.067, 9.591, 11.847], [10.277, 3.206, 12.351], [8.926, 6.031, 7.929], [8.643, 1.626, 8.867], [3.774, 10.405, 6.644], [1.012, 8.425, 12.106], [7.718, 5.737, 11.864], [4.245, 7.67, 7.876], [7.83, 5.786, 5.564], [5.002, 8.443, 10.233], [1.404, 4.589, 6.428], [1.172, 5.148, 13.078], [1.293, 6.295, 14.252], [8.938, 6.659, 6.419], [8.978, 0.225, 6.647], [0.16, 0.817, 12.983], [2.813, 1.052, 8.726], [0.352, 5.004, 10.476], [2.494, 2.385, 9.737], [1.423, 1.915, 10.837], [4.025, 4.931, 10.596], [7.229, 4.392, 12.608], [8.029, 9.513, 7.204], [6.241, 5.326, 15.425], [9.57, 1.51, 23.417], [4.322, 9.343, 22.316], [0.824, 7.904, 23.84], [6.071, 1.508, 23.418], [0.819, 2.904, 18.106], [9.57, 6.759, 23.416], [4.308, 9.648, 20.096], [2.572, 8.227, 22.024], [7.82, 9.346, 22.319], [2.572, 6.756, 23.413], [4.321, 4.64, 20.058], [0.818, 5.464, 23.783], [0.821, 4.093, 22.314], [9.656, 5.518, 19.666], [7.816, 5.466, 23.789], [2.597, 0.505, 19.678], [0.906, 9.572, 20.182], [7.822, 2.658, 23.843], [10.2, 6.628, 17.746], [6.072, 2.979, 22.028], [2.511, 9.669, 18.11], [7.822, 7.907, 23.844], [4.32, 7.904, 23.842], [7.82, 4.096, 22.317], [0.69, 2.662, 16.184], [7.585, 8.422, 18.49], [5.976, 0.516, 19.746], [7.682, 9.565, 20.195], [2.571, 2.976, 22.022], [4.319, 2.655, 23.842], [4.304, 8.57, 17.929], [7.816, 0.217, 23.792], [9.559, 0.257, 21.832], [5.965, 1.904, 18.264], [7.85, 4.291, 20.176], [0.824, 2.655, 23.841], [2.567, 0.252, 21.831], [2.403, 5.59, 19.694], [6.096, 9.743, 18.115], [5.723, 7.258, 18.695], [4.282, 3.089, 18.499], [4.27, 1.74, 20.095], [2.836, 7.179, 18.539], [9.515, 9.218, 18.47], [0.822, 9.343, 22.315], [9.57, 8.231, 22.028], [6.066, 0.256, 21.832], [0.818, 0.214, 23.785], [4.321, 4.094, 22.315], [2.568, 5.502, 21.83], [7.832, 1.576, 19.963], [9.558, 4.089, 18.245], [6.071, 6.756, 23.416], [6.065, 5.505, 21.83], [6.25, 5.612, 19.687], [0.727, 1.522, 19.661], [6.201, 4.386, 18.164], [4.322, 0.213, 23.787], [0.814, 4.288, 20.19], [6.072, 8.229, 22.028], [2.419, 4.305, 18.167], [9.559, 5.506, 21.831], [7.796, 2.918, 18.416], [9.516, 0.393, 19.65], [9.571, 2.98, 22.028], [2.571, 1.507, 23.415], [0.992, 8.331, 18.554], [4.321, 5.462, 23.786], [0.432, 8.64, 16.375], [8.03, 6.765, 19.573], [0.739, 6.834, 19.962], [9.818, 7.42, 16.286], [3.089, 9.575, 9.921], [6.815, 8.905, 11.52], [5.497, 3.087, 14.067], [2.327, 5.805, 15.306], [6.314, 7.509, 14.952], [9.983, 8.866, 12.43], [8.111, 7.886, 16.444], [2.495, 3.61, 15.211], [9.308, 1.526, 15.556], [6.008, 3.728, 15.684], [4.674, 8.398, 16.077], [10.243, 6.472, 14.892], [2.719, 1.843, 18.111], [1.592, 7.645, 13.396], [3.407, 0.248, 13.168], [9.288, 1.506, 17.88], [7.47, 2.937, 16.209], [3.903, 0.952, 10.909]]}, "structure_after_r2SCAN": {"cell_angstrom": [10.5, 10.5, 29.0], "elements": "Si O O O O O O Si O Si O O Si O Si Si O O O O O O O Si O Si Si Si O Si O O Si O Si O O O Si Si O O O O O O Si Si O O O O O O Si Si O O O O O Si Si O O O O Si O Si O Si O Hf Hf O Hf Hf Hf O O Hf Hf O O Hf Hf O Hf O O O O O O O Hf O Hf Hf O O O Hf O O O O O O Hf O O Hf O O O Hf O O O Hf O O O Hf O Hf O O O O O O O Hf Hf O Hf Hf O O O O V Ca Ca O O Ca O O Ca Ca V O O O O Ca O O O", "tags": "0001010101010001011001101010100111000001011010011110001100101100101111101222212122212212112121222111122122112211111112222221122111212121122121111111111111111111111", "positions_angstrom": [[4.192, 7.309, 6.278], [10.113, 2.678, 6.954], [5.676, 0.878, 5.156], [2.002, 2.377, 13.298], [7.445, 2.252, 6.662], [4.633, 4.739, 12.079], [2.158, 2.069, 6.433], [5.761, 3.644, 12.517], [2.629, 6.923, 6.051], [0.779, 2.159, 12.3], [1.363, 6.406, 8.379], [2.731, 5.967, 10.733], [7.486, 5.762, 8.613], [6.693, 7.176, 8.5], [5.198, 10.013, 5.975], [7.961, 0.401, 9.662], [8.448, 8.192, 6.412], [7.601, 5.402, 10.195], [6.771, 6.986, 12.366], [10.499, 6.681, 6.011], [5.989, 3.708, 5.288], [3.617, 3.56, 10.015], [1.213, 7.904, 10.561], [3.377, 1.341, 7.228], [4.043, 2.868, 16.086], [1.363, 6.176, 6.751], [9.281, 10.318, 12.571], [5.959, 2.256, 6.038], [5.438, 10.661, 12.346], [1.162, 3.162, 7.114], [6.44, 9.789, 6.996], [9.152, 5.866, 12.224], [1.372, 6.371, 9.982], [8.522, 0.169, 11.143], [8.837, 1.728, 7.259], [5.156, 6.067, 5.919], [8.263, 9.516, 8.815], [6.666, 4.734, 7.659], [5.213, 7.354, 9.116], [10.379, 4.881, 11.946], [4.788, 8.552, 5.372], [6.028, 2.608, 11.314], [4.956, 5.821, 9.628], [4.737, 2.256, 7.139], [6.342, 0.523, 9.868], [1.644, 3.34, 8.67], [6.424, 5.077, 6.064], [5.389, 1.153, 11.08], [8.217, 10.153, 13.716], [2.204, 9.764, 12.061], [10.123, 3.304, 12.095], [8.926, 6.031, 7.929], [8.643, 1.626, 8.867], [3.774, 10.405, 6.644], [1.142, 8.579, 12.101], [7.602, 5.732, 11.825], [4.245, 7.67, 7.876], [7.83, 5.786, 5.564], [5.002, 8.47, 10.22], [1.404, 4.589, 6.428], [1.043, 5.16, 13.028], [1.068, 6.331, 14.178], [8.938, 6.659, 6.419], [8.978, 0.225, 6.647], [-0.142, 0.963, 12.934], [2.813, 1.052, 8.726], [0.292, 5.285, 10.434], [2.534, 2.362, 9.785], [1.337, 1.892, 10.79], [3.991, 4.99, 10.608], [7.146, 4.426, 12.686], [8.029, 9.513, 7.204], [5.776, 4.996, 15.263], [9.116, 1.076, 23.09], [3.868, 8.909, 21.989], [0.37, 7.47, 23.513], [5.617, 1.074, 23.09], [0.347, 2.504, 17.896], [9.116, 6.325, 23.089], [3.865, 9.216, 19.78], [2.118, 7.792, 21.696], [7.366, 8.912, 21.992], [2.118, 6.322, 23.086], [3.878, 4.2, 19.717], [0.364, 5.029, 23.455], [0.367, 3.658, 21.987], [9.205, 5.144, 19.349], [7.362, 5.032, 23.462], [2.153, 0.076, 19.372], [0.477, 9.138, 19.857], [7.368, 2.224, 23.516], [9.763, 6.301, 17.377], [5.618, 2.544, 21.7], [2.095, 9.274, 17.783], [7.368, 7.473, 23.516], [3.867, 7.47, 23.515], [7.366, 3.662, 21.99], [0.26, 2.409, 15.958], [7.12, 8.005, 18.182], [5.537, 0.087, 19.432], [7.212, 9.134, 19.88], [2.117, 2.542, 21.695], [3.865, 2.221, 23.514], [3.868, 8.163, 17.598], [7.362, -0.218, 23.464], [9.105, -0.178, 21.505], [5.537, 1.496, 17.956], [7.366, 3.866, 19.844], [0.37, 2.22, 23.514], [2.113, -0.182, 21.504], [1.967, 5.173, 19.364], [5.649, 9.335, 17.805], [5.279, 6.821, 18.34], [3.83, 2.638, 18.189], [3.828, 1.312, 19.774], [2.414, 6.786, 18.281], [9.052, 8.785, 18.207], [0.368, 8.908, 21.988], [9.116, 7.796, 21.701], [5.612, -0.179, 21.504], [0.364, -0.221, 23.457], [3.867, 3.659, 21.987], [2.114, 5.068, 21.503], [7.396, 1.142, 19.657], [9.097, 3.731, 17.943], [5.618, 6.322, 23.089], [5.611, 5.071, 21.503], [5.787, 5.181, 19.342], [0.29, 1.09, 19.424], [5.746, 3.97, 17.776], [3.868, -0.221, 23.46], [0.376, 3.858, 19.835], [5.618, 7.795, 21.701], [1.991, 3.924, 17.8], [9.105, 5.072, 21.504], [7.376, 2.509, 18.146], [9.08, -0.04, 19.354], [9.117, 2.546, 21.701], [2.117, 1.072, 23.087], [0.587, 7.93, 18.238], [3.867, 5.028, 23.459], [-0.01, 8.467, 16.157], [7.562, 6.331, 19.236], [0.294, 6.404, 19.625], [9.378, 7.241, 16.006], [3.093, 9.635, 10.035], [6.709, 9.031, 11.676], [5.324, 2.814, 13.838], [1.936, 5.86, 15.378], [5.855, 7.124, 14.654], [10.078, 8.962, 12.211], [7.637, 7.584, 16.131], [1.993, 3.652, 15.256], [8.976, 1.255, 15.317], [5.63, 3.399, 15.567], [4.263, 8.071, 15.754], [9.938, 6.43, 14.596], [2.242, 1.442, 17.827], [1.511, 7.646, 13.35], [3.46, 0.675, 13.317], [8.921, 1.144, 17.623], [7.124, 2.601, 15.969], [3.795, 1.257, 10.825]]}, "run_times": ["melt and quench of 2 cells with the learned potential PET-MAD, 64 runs (163 atoms): 2,409 to 5,309 s each on 4 vCPUs (AMD EPYC, Intel Xeon).", "r²SCAN relaxation, 127 runs (163 atoms): 123 to 1,104 s each on 16 vCPUs (AMD EPYC, Intel Xeon).", "HSE06 single point, 4 runs (163 atoms): 705 to 958 s each on 16 vCPUs (AMD EPYC, Intel Xeon)."]}